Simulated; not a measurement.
{"formula": "BeIn2Se4", "space_group": "I-4", "property": "spin–orbit splittings at the band edges", "method": {"name": "r²SCAN with spin–orbit coupling", "program": "dft", "known_error": "In our tests on 11 semiconductors with no atom heavier than tellurium, r²SCAN's split-off energies were typically 5% under the measured ones (in Carrier and Wei, arXiv:cond-mat/0403409), while its gaps are usually too narrow, and its spin splittings have had only one test against measurement (Sakano et al., arXiv:1205.3005)."}, "notes": ["The bands, and so the gap, were made self-consistent with spin–orbit coupling, with no atom moved.", "The remaining notes are on the crystal's structure and ground state.", "The gap in r²SCAN+rVV10 is typically 20 to 30% too narrow, by our tests."], "structure": {"cell": {"a": 5.555, "c": 11.368}, "sites": [["Be", "2a", 0, 0, 0], ["In", "2b", 0, 0, 0.5], ["In", "2c", 0, 0.5, 0.25], ["Se", "8g", 0.1982, 0.2473, 0.8756]], "relaxed_in": "r²SCAN+rVV10", "starting_structure": "a guess, made by putting other elements into another crystal's structure, and relaxing or resizing it with learned potentials"}, "values": {"r²SCAN_gap_without_the_coupling_eV": 1.77, "r²SCAN_gap_with_the_coupling_eV": 1.65, "valence_top_at": "Γ", "conduction_bottom_at": "Γ", "valence_split_off_energy_eV": 0.37, "valence_spin_splitting_meV": 0, "valence_spin_splitting_coefficient_α_eV_Å": 0.08, "conduction_spin_splitting_meV": 0, "conduction_spin_splitting_coefficient_α_eV_Å": 0.1}, "ground_state": {"method": "r²SCAN+rVV10", "program": "dft", "energy_above_hull_meV_per_atom": 1, "magnetic_order": "none"}, "notes_on_the_results": {"notes": ["Without the coupling, the valence edge at Γ has three levels within 123 meV. With it, the second pair of levels there lies 71 meV lower than the first, and the third 422 meV lower. That fits one threefold level which the crystal field has split, with a split-off energy of 371 meV, though the levels' orbitals weren't examined.", "Without the coupling, the conduction edge isn't a threefold level that lies clear of the other bands, so it gets no split-off energy.", "Spins at the valence edge: the band's two branches lie within 1 meV of each other. Near Γ they part by 2αk, with a linear coefficient α of 0.08 eV Å across [0 0 1] and next to nothing along it. The two branches carry next to no spin.", "Spins at the conduction edge: the band's two branches lie within 1 meV of each other. Near Γ they part by 2αk, with a linear coefficient α of 0.10 eV Å across [0 0 1] and next to nothing along it. The spins turn the opposite way to k as k goes round the point, in Dresselhaus's pattern. Their component along any one axis makes up at most 50% of their squared length, with each direction of k weighted by its splitting squared. Rashba's pattern makes up 0% of the spins' squared length, with the same weights."]}, "run_times": {"this_property": ["r²SCAN single point, 2 runs (7 atoms): 14 s (4×4×4 k-mesh) and 27 s (245 k-points) on 4 vCPUs (Intel Xeon).", "r²SCAN single point with band energies, 2 runs (7 atoms, 4×4×4 k-mesh): 14 s (bands at 3 k-points) and 27 s (bands at 49 k-points) on 4 vCPUs (Intel Xeon).", "r²SCAN+SOC single point with band energies (7 atoms, 4×4×4 k-mesh, with a search for the band edges over many further k-points): 12 s on 16 vCPUs (Intel Xeon).", "Together these used 8.7 vCPU-minutes."]}}